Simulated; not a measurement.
{"formula": "Lu2Si2O7", "space_group": "C2/m", "property": "lattice thermal conductivity", "of": {"temperature_K": 600}, "method": {"name": "the phonons' Boltzmann equation with three-phonon, four-phonon and isotope scattering, and wave-like tunnelling between branches, on forces from r²SCAN", "program": "The DFT code, phono3py 4.13 and FourPhonon 1.3, with our own scripts for the force constants", "known_error": "In our test of r²SCAN near 300 K on 44 crystals that are bonded in three dimensions, it lay typically 13% above single crystals' measured values and 50% above polycrystals', and one in ten was off by a factor of 2."}, "notes": ["The conductivity is a mean over directions, for the perfect lattice as it is at 0 K, whether or not that survives to this temperature.", "The force constants were fitted to the forces in 128 randomly displaced supercells, with Born charges found by perturbation theory with r²SCAN.", "The strongest bonds set the cubic forces' share, which says little of a loosely held atom.", "The carriers' medians are weighted by the heat that each mode carries, and that of the free path needn't be the product of the other two. These medians follow whichever modes still carry the heat, so more scattering can raise them.", "Branches are counted from the lowest at each wavevector.", "The phonons' mesh has 770 wavevectors, and a listed mode's share of the heat is that of all its equivalent wavevectors together. The modes nearest Γ also stand for the longer waves that the mesh misses, so their shares, and those of the lowest frequencies, depend on the mesh. The four-phonon rates are sampled at random, so the lifetime and share of a mode that is scattered mostly that way can be far off.", "Tunnelling between branches is in the conductivity, and is left out of the shares of the heat and of the medians. Tunnelling isn't calculated again for any figure in grains, with one isotope or without four-phonon scattering.", "The grains' walls are taken to scatter every phonon.", "Wavevectors q are in the reciprocal axes of the conventional cell.", "The remaining notes are on the crystal's structure and ground state.", "The gap in r²SCAN is typically 20 to 30% too narrow, by our tests."], "structure": {"cell": {"a": 6.758, "b": 8.83, "c": 4.727, "beta": 102.08}, "sites": [["Lu", "4g", 0, 0.3075, 0], ["Si", "4i", 0.22, 0, 0.4114], ["O", "2c", 0, 0, 0.5], ["O", "4i", 0.3846, 0, 0.7154], ["O", "8j", 0.2362, 0.1516, 0.2197]], "relaxed_in": "r²SCAN", "starting_structure": "a measured one from the Crystallography Open Database"}, "values": {"conductivity_W_per_m_K": 4.4, "conductivity_by_axis_W_per_m_K": {"a": 5.2, "b": 3.4, "c": 4.4}, "isotopically_pure_conductivity_W_per_m_K": 4.4, "conductivity_in_100_nm_grains_W_per_m_K": 3.1, "lattice_thermal_diffusivity_mm2_per_s": 1.5, "isochoric_heat_capacity_MJ_per_m3_K": 2.92, "heat_carriers": {"median_free_path_nm": 24, "median_speed_km_per_s": 3.0, "median_lifetime_ps": 7.1, "percent_of_heat_capacity_that_carries_half_the_heat": 0.59}, "frequency_below_which_heat_is_carried_cm-1": {"50%": 59, "90%": 330}, "percent_of_heat_by_frequency_cm-1": {"0 to 100": 75, "100 to 200": 12, "200 to 300": 2, "300 to 400": 4, "400 to 500": 2, "500 to 600": 2, "over 600": 3}, "percent_of_heat_by_branch": {"1": 30, "2": 27, "3": 17, "4": 6, "5": 3, "6": 1, "7 to 33": 15}, "modes_that_carry_the_most_heat": [{"branch": 3, "at": "q = (0, 0, 1/11)", "equivalent_wavevectors": 2, "frequency_cm-1": 39, "speed_km_per_s": 5.9, "lifetime_ps": 39, "percent_of_heat": 4.3}, {"branch": 1, "at": "q = (0, 1/5, 1/11)", "equivalent_wavevectors": 4, "frequency_cm-1": 26, "speed_km_per_s": 2.8, "lifetime_ps": 78, "percent_of_heat": 3.9}, {"branch": 1, "at": "q = (1/7, 0, 0)", "equivalent_wavevectors": 2, "frequency_cm-1": 24, "speed_km_per_s": 3.6, "lifetime_ps": 51, "percent_of_heat": 2.4}, {"branch": 2, "at": "q = (0, 1/5, 1/11)", "equivalent_wavevectors": 4, "frequency_cm-1": 33, "speed_km_per_s": 3.8, "lifetime_ps": 24, "percent_of_heat": 2.2}, {"branch": 1, "at": "q = (1/7, 1/5, 0)", "equivalent_wavevectors": 4, "frequency_cm-1": 29, "speed_km_per_s": 3.1, "lifetime_ps": 34, "percent_of_heat": 2.1}, {"branch": 2, "at": "q = (1/7, 0, −1/11)", "equivalent_wavevectors": 2, "frequency_cm-1": 27, "speed_km_per_s": 3.1, "lifetime_ps": 62, "percent_of_heat": 2.0}, {"branch": 1, "at": "q = (1/7, 1/5, −1/11)", "equivalent_wavevectors": 4, "frequency_cm-1": 39, "speed_km_per_s": 4.0, "lifetime_ps": 19, "percent_of_heat": 1.9}, {"branch": 2, "at": "q = (1/7, 0, 0)", "equivalent_wavevectors": 2, "frequency_cm-1": 28, "speed_km_per_s": 3.9, "lifetime_ps": 34, "percent_of_heat": 1.8}], "heat_capacity_weighted_anharmonic_linewidth_percent_of_frequency": 3.8, "cubic_forces_at_classical_thermal_displacements_percent_of_harmonic": 19, "four_phonon_percent_of_heat_carrying_phonons_scattering": 18, "tunnelling_percent_of_conductivity": 10}, "ground_state": {"method": "r²SCAN", "program": "dft", "energy_above_hull_meV_per_atom": 0, "magnetic_order": "none"}, "notes_on_the_results": {"notes": ["The conductivity would be 25% higher without four-phonon scattering, and unchanged in the relaxation-time approximation.", "Our own correction for the longest sound waves, which phono3py's mesh samples poorly, gives 14% of the conductivity.", "A separate calculation of its harmonic spectrum, by frozen waves, found no imaginary mode at its own wavevectors."]}, "run_times": {"this_property": ["Drawing of randomly displaced supercells: 2 s on 4 vCPUs (Intel Xeon).", "r²SCAN single point, 48 runs: from 8 s to 40 s (both of those: 55 atoms, 2×2×2 k-mesh) on 16 vCPUs, summing to 11 min.", "r²SCAN single point, 84 runs: from 9 s (33 atoms, 2×2×2 k-mesh) to 81 s (55 atoms, 6 k-points) on 4 vCPUs, summing to 32 min.", "r²SCAN DFPT permittivity and Born charges with their ground state (11 atoms, 75 k-points): 89 s on 16 vCPUs (AMD EPYC).", "phono3py and FourPhonon, phonon Boltzmann transport with three-phonon scattering and randomly sampled four-phonon processes, after a fit of force constants to given forces (11 atoms, 770 three-phonon q-points): 7.5 min on 16 vCPUs (AMD EPYC).", "Together these used 7.5 vCPU-hours."]}}